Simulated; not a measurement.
{"material": "amorphous SiO₂/largely crystalline HfO₂ with an oxide layer of 75% Gd and 25% V", "family": "dipole layers between amorphous silica and largely crystalline hafnia", "design": {"dopant": "V", "codopant": "Gd", "share": 75}, "added_cations_1e14_per_cm2": {"Gd": 5.44, "V": 1.81}, "method": "Learned potentials made this structure. NEP89 quenched the two films, and PET-MAD relaxed them, and then, with every mass set to 25 u, melted the middle of the stack at 5000 K, held it at 3200 K for 4.5 ps, cooled it to 1400 K in 9 ps and then to 100 K, and relaxed it. r²SCAN in VASP at 420 eV (PAW, Γ point, dipole correction) then relaxed it for up to 12 steps, towards 0.12 eV/Å. Atoms tagged 0 stayed where the potentials put them, and those tagged 2 moved as one body. A threshold shift is the vacuum step of a blank, which is the same stack with a layer of HfO₂, less this stack's. The learned potential is poor for open 4f shells, so it melted Y in place of Gd, and only the DFT relaxation tells the two apart. There Gd is trivalent, with its 4f electrons held in the core, so their levels are left out of the gap. Our DFT code has no PAW file of Eu, Gd or Yb with 4f in the core, so VASP calculated these cells. The undoped ones are our DFT code's.", "check_against_measurements": "This method missed its check: for six elements, differences between mean shifts were 0.32 V off, where 0.25 was allowed and predicting no change gives 0.44. That supports a large change's direction, and not its size. The other quantities are unchecked. Measured with Gd alone, in other stacks: about −0.35 V from a cap of unknown dose, though +0.11 V without the gate's silicon overlayer (Caraveo-Frescas et al., Applied Physics Letters, 2012). No measured shift was compared for V.", "limits": "There is no silicon channel, gate metal or fixed charge, and the layer was put at the interface by hand. The potentials have no explicit long-range electrostatics. PET-MAD's energies favour large dipoles more than r²SCAN's do, so it probably exaggerates differences between layers. The slab's free faces can set its gap. The melt's height is fixed by an assumed volume for each oxide, which the added thickness mostly repeats.", "note": "This is one small glass. Its step scatters from glass to glass by 0.6 to 1.2 V, depending on the layer, so only the mean of many is a prediction. A state's shares are of its weight inside VASP's PAW spheres, and another division would give other shares.", "zero_of_the_shifts": "The blank only adds HfO₂ to HfO₂, which should shift nothing, yet its vacuum step lies 0.26 ± 0.05 V from that of the stack with no layer, for an unknown cause. So the zero of these shifts is unsure by about that much, and those from the blank were mostly more negative than the measured ones.", "threshold_shift_of_all_cells_V": {"mean": -0.349, "standard_error": 0.066, "cells": 128, "mean_from_the_stack_with_no_layer": -0.084}, "r2SCAN": {"vacuum_step_hafnia_less_silica_eV": 0.153, "slab_gap_eV": 2.366, "highest_filled_state_shares": {"Si": 0.0, "O": 0.93, "Hf": 0.07, "Gd": 0.0, "V": 0.0}, "lowest_empty_state_shares": {"Si": 0.0, "O": 0.19, "Hf": 0.04, "Gd": 0.02, "V": 0.75}, "threshold_shift_V": -1.545, "largest_force_left_eV_per_angstrom": 0.244, "dopants": {"Gd": {"effective_coordination_number": 4.91, "oxygen_bond_angstrom": 2.278, "share_of_its_oxygens_on_Si": 0.38, "share_of_its_oxygens_on_Hf": 0.62}, "V": {"effective_coordination_number": 3.89, "oxygen_bond_angstrom": 1.738, "share_of_its_oxygens_on_Si": 0.12, "share_of_its_oxygens_on_Hf": 0.5}}, "Si_O_Si_bridges": 43, "oxygens_on_one_Si": 10, "O_O_bonds": 0}, "structure_from_the_learned_potentials": {"cell_angstrom": [10.5, 10.5, 29.0], "elements": "Si O O O O O O O O O Si Si O Si O O O O O Si O O Si Si Si O O Si O O O O O Si Si Si Si O O O Si O Si O O Si O Si O O O O O O O Si Si O O Si O Si Si O O Si O O O O O Si Hf Hf O Hf Hf O O O Hf O Hf O O O O O O O O O O O Hf Hf O O O O O O O O O O O Hf O O O Hf O Hf Hf O Hf O O Hf O Hf Hf O O Hf O O Hf O O Hf Hf O Hf O O O Hf O Hf O O Hf O O Gd O O Gd Gd O O Gd O O O O O Gd O O V Gd V O", "tags": "0100100000001111101000011001101000111101010101101010101100100110000111101112121222122222222111221122211212211212121112121222111221112121111212211111111111111111111111", "positions_angstrom": [[1.001, 0.464, 6.105], [0.245, 9.708, 10.257], [0.733, 9.462, 5.479], [10.414, 1.648, 5.764], [10.346, 0.596, 12.572], [9.079, 9.995, 8.442], [3.467, 5.588, 7.318], [7.79, 6.24, 5.117], [2.524, 7.428, 5.492], [0.857, 7.606, 7.43], [3.625, 1.691, 6.569], [9.263, 5.832, 5.7], [4.575, 2.591, 14.09], [3.332, 0.117, 11.587], [7.09, 3.059, 14.614], [6.381, 4.153, 11.298], [7.571, 6.685, 11.141], [1.061, 4.887, 7.667], [2.51, 1.525, 11.15], [0.24, 6.236, 8.06], [2.949, 3.075, 7.056], [9.174, 3.035, 7.797], [0.988, 7.881, 5.828], [7.642, 5.109, 10.921], [0.078, 5.137, 11.105], [4.939, 6.402, 5.169], [7.831, 2.153, 5.739], [1.594, 2.575, 10.284], [0.104, 6.024, 9.71], [4.55, 7.909, 7.249], [5.204, 2.031, 10.012], [6.599, 3.22, 7.797], [0.977, 0.293, 7.711], [2.572, 4.368, 7.93], [6.416, 2.539, 10.963], [0.005, 0.204, 9.004], [6.108, 1.966, 13.957], [7.425, 9.146, 10.351], [10.41, 6.859, 5.107], [5.918, 8.268, 12.275], [3.802, 6.824, 6.284], [7.782, 2.381, 10.055], [9.294, 2.764, 6.173], [7.97, 4.873, 9.357], [5.089, 1.95, 5.901], [6.526, 7.873, 10.834], [2.542, 3.629, 9.403], [7.906, 3.385, 8.774], [0.786, 3.68, 11.164], [3.947, 0.714, 7.802], [2.416, 1.064, 14.664], [9.305, 6.053, 7.324], [0.381, 1.701, 9.602], [6.349, 5.993, 7.279], [9.032, 4.746, 11.708], [3.326, 2.322, 15.134], [7.565, 9.588, 8.773], [6.233, 4.165, 5.342], [2.104, 9.512, 11.976], [6.339, 5.727, 5.672], [6.504, 0.295, 8.547], [4.959, 0.665, 9.107], [0.474, 9.776, 11.873], [2.498, 0.951, 5.657], [7.126, 8.416, 7.754], [6.422, 2.822, 6.21], [9.533, 4.225, 5.448], [10.258, 8.577, 12.739], [5.609, 7.344, 9.598], [0.573, 5.976, 12.347], [4.199, 10.209, 10.21], [5.906, 7.376, 7.984], [1.818, 9.183, 19.798], [8.036, 10.331, 16.527], [9.131, 0.481, 14.945], [8.88, 7.365, 23.464], [7.106, 7.262, 16.816], [1.876, 8.619, 21.88], [9.513, 4.211, 17.675], [1.879, 0.645, 22.074], [3.629, 10.032, 22.363], [5.378, 8.62, 21.882], [5.465, 4.971, 19.248], [0.132, 6.215, 23.887], [3.629, 3.408, 23.834], [8.879, 5.893, 22.078], [0.129, 8.655, 23.836], [5.377, 3.369, 21.878], [7.125, 3.407, 23.834], [7.128, 8.658, 23.839], [3.63, 0.968, 23.888], [7.153, 9.241, 20.102], [1.678, 4.044, 18.317], [0.138, 4.766, 20.271], [3.629, 4.78, 22.363], [0.129, 10.03, 22.366], [0.573, 6.103, 15.027], [1.172, 9.308, 17.829], [0.13, 3.407, 23.832], [7.128, 0.968, 23.893], [1.879, 3.37, 21.878], [6.606, 9.202, 17.347], [10.476, 9.964, 20.274], [3.63, 6.218, 23.89], [1.617, 6.286, 17.363], [8.878, 8.62, 21.882], [5.381, 0.644, 22.074], [9.066, 3.845, 19.618], [3.507, 5.049, 20.188], [5.378, 5.894, 22.075], [5.47, 7.822, 15.104], [7.128, 10.03, 22.368], [2.946, 7.596, 19.114], [1.88, 7.365, 23.462], [5.603, 2.063, 17.698], [9.205, 10.035, 18.118], [5.309, 9.265, 19.115], [8.878, 0.643, 22.079], [3.863, 6.5, 13.252], [5.38, 2.115, 23.462], [8.435, 7.274, 18.248], [8.879, 2.116, 23.463], [5.378, 7.365, 23.464], [7.127, 6.219, 23.888], [4.078, 9.263, 17.335], [8.027, 3.688, 16.274], [7.533, 1.743, 17.024], [0.13, 0.968, 23.888], [1.88, 2.117, 23.461], [9.709, 1.982, 19.354], [0.402, 7.45, 19.833], [1.723, 5.953, 19.391], [7.127, 4.781, 22.363], [7.94, 5.659, 15.808], [0.13, 4.781, 22.362], [1.702, 0.888, 19.096], [7.234, 4.654, 20.167], [5.63, 0.663, 18.976], [9.02, 8.545, 19.67], [1.882, 5.895, 22.071], [0.839, 4.599, 16.487], [3.625, 8.659, 23.833], [8.878, 3.369, 21.879], [2.468, 8.142, 17.049], [4.508, 3.186, 18.895], [6.677, 5.949, 13.511], [1.789, 7.316, 13.524], [6.501, 3.998, 17.653], [0.202, 1.491, 16.923], [2.575, 2.775, 19.75], [0.324, 1.686, 14.518], [9.84, 3.713, 15.069], [2.255, 3.506, 15.459], [9.246, 5.662, 13.986], [2.544, 8.57, 15.107], [8.142, 8.56, 15.308], [5.652, 6.651, 18.209], [6.355, 0.485, 14.66], [4.17, 1.657, 16.384], [4.265, 9.985, 15.054], [4.231, 0.046, 12.88], [6.54, 1.748, 12.366], [0.083, 0.795, 18.426], [8.387, 9.704, 13.469], [5.441, 7.039, 13.578], [3.665, 9.884, 20.258]]}, "structure_after_r2SCAN": {"cell_angstrom": [10.5, 10.5, 29.0], "elements": "Si O O O O O O O O O Si Si O Si O O O O O Si O O Si Si Si O O Si O O O O O Si Si Si Si O O O Si O Si O O Si O Si O O O O O O O Si Si O O Si O Si Si O O Si O O O O O Si Hf Hf O Hf Hf O O O Hf O Hf O O O O O O O O O O O Hf Hf O O O O O O O O O O O Hf O O O Hf O Hf Hf O Hf O O Hf O Hf Hf O O Hf O O Hf O O Hf Hf O Hf O O O Hf O Hf O O Hf O O Gd O O Gd Gd O O Gd O O O O O Gd O O V Gd V O", "tags": "0100100000001111101000011001101000111101010101101010101100100110000111101112121222122222222111221122211212211212121112121222111221112121111212211111111111111111111111", "positions_angstrom": [[1.001, 0.464, 6.105], [0.285, 9.757, 10.243], [0.733, 9.462, 5.479], [10.414, 1.648, 5.764], [10.434, 0.782, 12.464], [9.079, 9.995, 8.442], [3.467, 5.588, 7.318], [7.79, 6.24, 5.117], [2.524, 7.428, 5.492], [0.857, 7.606, 7.43], [3.625, 1.691, 6.569], [9.263, 5.832, 5.7], [4.65, 3.04, 13.828], [3.355, 0.234, 11.554], [7.121, 3.704, 14.484], [6.441, 4.238, 11.266], [7.574, 6.777, 11.076], [1.061, 4.887, 7.667], [2.508, 1.6, 11.102], [0.24, 6.236, 8.06], [2.949, 3.075, 7.056], [9.174, 3.035, 7.797], [0.988, 7.881, 5.828], [7.717, 5.195, 10.921], [0.161, 5.255, 11.132], [4.939, 6.402, 5.169], [7.831, 2.153, 5.739], [1.561, 2.635, 10.28], [0.134, 6.07, 9.693], [4.55, 7.909, 7.249], [5.244, 2.045, 10.043], [6.599, 3.22, 7.797], [0.977, 0.293, 7.711], [2.572, 4.368, 7.93], [6.458, 2.617, 10.961], [0.0, 0.237, 8.998], [6.217, 2.521, 13.918], [7.389, 9.192, 10.346], [10.41, 6.859, 5.107], [5.699, 8.341, 12.135], [3.802, 6.824, 6.284], [7.807, 2.382, 10.049], [9.294, 2.764, 6.173], [8.026, 4.87, 9.362], [5.089, 1.95, 5.901], [6.475, 7.919, 10.809], [2.531, 3.676, 9.412], [7.906, 3.385, 8.774], [0.774, 3.737, 11.195], [3.947, 0.714, 7.802], [2.517, 1.632, 14.54], [9.305, 6.053, 7.324], [0.364, 1.757, 9.569], [6.349, 5.993, 7.279], [9.115, 4.96, 11.736], [3.407, 2.933, 14.938], [7.565, 9.588, 8.773], [6.233, 4.165, 5.342], [2.132, 9.626, 11.972], [6.339, 5.727, 5.672], [6.504, 0.295, 8.547], [4.972, 0.688, 9.108], [0.492, 9.89, 11.86], [2.498, 0.951, 5.657], [7.126, 8.416, 7.754], [6.422, 2.822, 6.21], [9.533, 4.225, 5.448], [10.182, 8.75, 12.716], [5.584, 7.347, 9.576], [0.788, 6.172, 12.252], [4.173, 10.242, 10.178], [5.906, 7.376, 7.984], [1.971, 10.009, 19.524], [8.079, 11.126, 16.342], [9.136, 1.26, 14.714], [9.038, 8.284, 23.189], [7.26, 8.01, 16.681], [2.034, 9.538, 21.605], [9.659, 4.962, 17.466], [2.037, 1.564, 21.8], [3.787, 10.95, 22.089], [5.536, 9.538, 21.607], [5.621, 5.772, 19.056], [0.29, 7.134, 23.613], [3.786, 4.327, 23.56], [9.037, 6.812, 21.803], [0.287, 9.574, 23.562], [5.535, 4.288, 21.604], [7.283, 4.326, 23.559], [7.286, 9.576, 23.564], [3.788, 1.887, 23.613], [7.326, 10.125, 19.856], [1.819, 4.71, 18.166], [0.227, 5.641, 20.018], [3.787, 5.699, 22.088], [0.287, 10.949, 22.091], [0.742, 6.727, 14.935], [1.275, 10.024, 17.561], [0.287, 4.326, 23.558], [7.286, 1.887, 23.618], [2.037, 4.289, 21.604], [6.686, 9.948, 17.144], [10.642, 10.836, 19.999], [3.788, 7.136, 23.616], [1.728, 6.941, 17.226], [9.036, 9.538, 21.607], [5.539, 1.563, 21.799], [9.189, 4.655, 19.413], [3.668, 5.885, 19.956], [5.536, 6.813, 21.8], [5.66, 8.276, 15.026], [7.286, 10.949, 22.093], [3.038, 8.364, 18.932], [2.038, 8.284, 23.187], [5.758, 2.916, 17.469], [9.32, 10.839, 17.882], [5.478, 10.097, 18.929], [9.036, 1.562, 21.804], [4.016, 6.508, 13.528], [5.537, 3.034, 23.187], [8.586, 8.074, 18.098], [9.037, 3.034, 23.188], [5.536, 8.284, 23.189], [7.285, 7.137, 23.613], [4.134, 9.962, 17.204], [8.191, 4.45, 16.057], [7.704, 2.548, 16.869], [0.287, 1.887, 23.614], [2.038, 3.036, 23.187], [9.872, 2.8, 19.12], [0.551, 8.296, 19.637], [1.854, 6.726, 19.238], [7.285, 5.7, 22.088], [8.114, 6.426, 15.666], [0.288, 5.7, 22.088], [1.856, 1.644, 18.762], [7.406, 5.534, 19.94], [5.771, 1.482, 18.696], [9.198, 9.38, 19.449], [2.039, 6.814, 21.797], [0.964, 5.216, 16.372], [3.783, 9.577, 23.559], [9.036, 4.288, 21.605], [2.555, 8.78, 16.892], [4.685, 4.004, 18.685], [6.863, 6.299, 13.46], [2.083, 7.591, 13.444], [6.68, 4.82, 17.458], [0.303, 2.292, 16.643], [2.793, 3.452, 19.584], [0.421, 2.378, 14.311], [9.935, 4.42, 14.879], [2.32, 4.122, 15.187], [9.4, 6.535, 13.816], [2.758, 9.028, 14.94], [8.256, 9.297, 15.184], [5.789, 7.445, 18.043], [6.44, 1.12, 14.761], [4.281, 2.456, 16.234], [4.385, 10.558, 15.026], [4.319, 0.291, 12.786], [6.717, 1.948, 12.411], [0.196, 1.586, 18.182], [8.418, 10.366, 13.32], [5.54, 7.279, 13.628], [3.802, 10.768, 20.001]]}, "run_times": ["melt and quench of 2 cells with the learned potential PET-MAD, 64 runs (166 atoms): 2,123 to 7,068 s each on 4 vCPUs (AMD EPYC, Intel Xeon).", "r²SCAN relaxation in VASP, 128 runs (166 atoms): 1,186 to 7,533 s each on 16 vCPUs (AMD EPYC, Intel Xeon).", "HSE06 single point in VASP, 4 runs (166 atoms): 1,596 to 2,105 s each on 16 vCPUs (AMD EPYC)."]}